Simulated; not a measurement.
{"material": "amorphous SiO₂/largely crystalline HfO₂ with an oxide layer of 75% Ti and 25% Pr", "family": "dipole layers between amorphous silica and largely crystalline hafnia", "design": {"dopant": "Ti", "codopant": "Pr", "share": 25}, "added_cations_1e14_per_cm2": {"Pr": 1.81, "Ti": 5.44}, "method": "Learned potentials made this structure. NEP89 quenched the two films, and PET-MAD relaxed them, and then, with every mass set to 25 u, melted the middle of the stack at 5000 K, held it at 3200 K for 4.5 ps, cooled it to 1400 K in 9 ps and then to 100 K, and relaxed it. r²SCAN in our DFT code at 500 eV (PAW, Γ point, dipole correction) then relaxed it for up to 12 steps, towards 0.12 eV/Å. Atoms tagged 0 stayed where the potentials put them, and those tagged 2 moved as one body. The undoped stacks' and crystalline oxides' values were calculated beforehand in our DFT code, with the same PAW files. A threshold shift is the vacuum step of a blank, which is the same stack with a layer of HfO₂, less this stack's. The learned potential is poor for open 4f shells, so it melted La in place of Pr, and only the DFT relaxation tells the two apart. There Pr is trivalent, with its 4f electrons held in the core, so their levels are left out of the gap.", "check_against_measurements": "This method missed its check: for six elements, differences between mean shifts were 0.32 V off, where 0.25 was allowed and predicting no change gives 0.44. That supports a large change's direction, and not its size. The other quantities are unchecked. No measured shift was compared for Pr. Measured with Ti alone, in other stacks: about +0.25 V for 1 nm of its oxide (Maeng et al., Applied Physics Letters 96, 082905, 2010).", "limits": "There is no silicon channel, gate metal or fixed charge, and the layer was put at the interface by hand. The potentials have no explicit long-range electrostatics. PET-MAD's energies favour large dipoles more than r²SCAN's do, so it probably exaggerates differences between layers. The slab's free faces can set its gap. The melt's height is fixed by an assumed volume for each oxide, which the added thickness mostly repeats.", "note": "This is one small glass. Its step scatters from glass to glass by 0.6 to 1.2 V, depending on the layer, so only the mean of many is a prediction. A state's shares are as our DFT code divides it among the atoms, and another division would give other shares.", "caution": "Some of these results are doubtful; see the notes after them.", "zero_of_the_shifts": "The blank only adds HfO₂ to HfO₂, which should shift nothing, yet its vacuum step lies 0.26 ± 0.05 V from that of the stack with no layer, for an unknown cause. So the zero of these shifts is unsure by about that much, and those from the blank were mostly more negative than the measured ones. This layer's mean shift is negative from the blank and positive from the stack with no layer, so the calculation doesn't show which way it moves a threshold.", "threshold_shift_of_all_cells_V": {"mean": -0.144, "standard_error": 0.068, "cells": 127, "mean_from_the_stack_with_no_layer": 0.122}, "r2SCAN": {"vacuum_step_hafnia_less_silica_eV": 0.686, "slab_gap_eV": 2.529, "highest_filled_state_shares": {"O": 0.95, "Si": 0.0, "Hf": 0.04, "Ti": 0.0, "Pr": 0.0}, "lowest_empty_state_shares": {"O": 0.19, "Si": 0.0, "Hf": 0.01, "Ti": 0.79, "Pr": 0.01}, "threshold_shift_V": -2.527, "largest_force_left_eV_per_angstrom": 0.077, "dopants": {"Pr": {"effective_coordination_number": 5.92, "oxygen_bond_angstrom": 2.432, "share_of_its_oxygens_on_Si": 0.31, "share_of_its_oxygens_on_Hf": 0.69}, "Ti": {"effective_coordination_number": 4.0, "oxygen_bond_angstrom": 1.843, "share_of_its_oxygens_on_Si": 0.17, "share_of_its_oxygens_on_Hf": 0.83}}, "Si_O_Si_bridges": 44, "oxygens_on_one_Si": 7, "O_O_bonds": 0}, "structure_from_the_learned_potentials": {"cell_angstrom": [10.5, 10.5, 29.0], "elements": "O Si O Si O O Si Si O Si O Si O O O O Si O O O O Si Si O O O Si O O O O O Si O O O O Si O O O O Si O O Si Si Si O O O Si O O Si O O O O O O Si Si O O O O O Si Si Si Si O Hf O O Hf O O O Hf Hf O O O Hf O Hf O Hf O O Hf O O O O Hf O O O O O Hf Hf O O Hf Hf O O Hf Hf O Hf O O Hf O O O O O O O O Hf O Hf O Hf O O O O O O Hf O O O Hf Hf Hf O O Ti O O Ti O O Pr O O Ti Pr O Ti O O O O O Ti Ti O", "tags": "00111000011111000101011110011001010101110110101111110011011000000000001111222222211212111121222212111111212122222222212111122221112212121111211111111111111111111111111", "positions_angstrom": [[10.264, 2.8, 5.364], [2.263, 7.018, 6.909], [4.517, 5.173, 12.012], [8.728, 1.503, 10.652], [3.964, 7.326, 10.641], [3.798, 2.827, 8.154], [10.419, 5.594, 7.404], [8.931, 3.667, 5.873], [3.517, 6.931, 5.906], [5.194, 6.375, 11.074], [4.942, 1.162, 10.024], [3.682, 2.072, 9.627], [8.736, 3.106, 9.961], [6.144, 9.382, 10.778], [2.628, 7.058, 8.489], [5.298, 7.05, 7.73], [6.586, 6.3, 8.322], [9.38, 10.443, 14.633], [7.691, 7.498, 8.387], [8.69, 5.855, 10.132], [1.378, 5.684, 6.726], [0.466, 4.188, 13.085], [6.284, 8.861, 12.323], [10.122, 1.14, 9.898], [1.001, 9.858, 11.083], [4.754, 1.205, 6.212], [3.985, 2.627, 6.549], [7.558, 0.802, 9.823], [10.262, 4.362, 11.62], [5.816, 10.239, 8.183], [1.142, 0.468, 5.995], [6.044, 7.195, 12.187], [9.658, 3.0, 8.435], [0.442, 10.373, 16.852], [2.437, 2.69, 6.001], [2.512, 5.899, 18.049], [10.167, 6.987, 8.181], [0.329, 8.414, 11.346], [3.66, 2.995, 10.938], [7.82, 8.844, 12.886], [7.506, 3.908, 5.087], [1.298, 7.28, 10.776], [6.102, 0.104, 9.719], [3.308, 9.922, 7.305], [2.09, 4.166, 12.768], [5.055, 7.336, 6.142], [1.021, 0.3, 9.763], [9.026, 7.216, 9.318], [6.051, 5.83, 9.814], [8.715, 1.461, 12.204], [9.471, 8.33, 10.411], [3.14, 4.351, 11.562], [1.452, 8.335, 6.401], [1.031, 9.946, 8.401], [2.588, 6.736, 10.027], [2.31, 1.234, 9.724], [5.306, 8.948, 5.919], [2.542, 5.148, 10.292], [0.142, 5.58, 13.883], [5.923, 6.235, 5.277], [10.247, 4.506, 8.587], [1.723, 9.815, 6.98], [6.281, 4.722, 5.848], [6.855, 5.044, 7.338], [4.933, 3.802, 5.92], [8.547, 2.899, 7.256], [9.44, 5.187, 6.183], [0.447, 2.175, 7.85], [0.943, 2.064, 6.28], [4.836, 10.209, 6.877], [0.618, 7.119, 14.203], [8.748, 4.56, 11.101], [2.366, 8.356, 18.012], [9.234, 6.168, 19.686], [0.666, 6.42, 23.85], [0.661, 8.862, 23.911], [9.415, 2.474, 23.488], [2.412, 6.469, 21.891], [4.161, 6.419, 23.848], [2.413, 1.221, 21.907], [2.412, 7.715, 23.48], [3.29, 7.346, 16.419], [0.191, 8.09, 12.926], [9.412, 9.194, 22.098], [0.151, 7.731, 19.587], [5.915, 2.474, 23.489], [4.27, 0.047, 20.331], [6.036, 0.767, 19.507], [7.534, 7.093, 15.216], [2.153, 7.048, 19.706], [5.909, 6.473, 21.89], [4.665, 2.468, 19.637], [0.665, 5.056, 22.373], [2.413, 3.939, 22.092], [7.664, 8.862, 23.913], [0.663, 3.618, 23.907], [8.945, 2.126, 16.093], [9.412, 7.717, 23.481], [7.662, 10.384, 20.372], [3.879, 7.842, 20.211], [7.836, 4.539, 15.578], [5.974, 6.535, 18.568], [7.329, 2.526, 19.818], [6.993, 2.755, 16.27], [4.163, 10.308, 22.389], [0.647, 10.298, 20.328], [9.416, 6.469, 21.894], [1.16, 4.249, 18.293], [7.664, 10.31, 22.391], [5.914, 3.944, 22.094], [7.664, 1.176, 23.866], [2.413, 2.471, 23.489], [0.663, 10.308, 22.39], [9.417, 3.94, 22.09], [7.666, 5.056, 22.37], [0.666, 1.174, 23.866], [4.161, 8.86, 23.909], [9.427, 9.413, 19.753], [4.164, 1.174, 23.864], [4.266, 5.641, 15.686], [4.263, 5.077, 20.316], [8.522, 6.418, 17.692], [1.256, 2.638, 19.488], [5.914, 9.198, 22.102], [7.666, 3.618, 23.904], [5.914, 1.225, 21.907], [5.912, 7.716, 23.48], [8.678, 9.067, 17.896], [9.053, 0.241, 16.829], [8.018, 7.766, 20.066], [4.163, 5.055, 22.372], [2.412, 9.194, 22.098], [7.571, 5.121, 20.328], [9.414, 1.22, 21.908], [0.79, 5.374, 20.099], [7.661, 6.421, 23.844], [7.418, 9.543, 15.832], [2.881, 1.536, 19.815], [9.534, 3.947, 18.959], [6.03, 9.228, 18.695], [4.162, 3.617, 23.905], [5.848, 4.224, 19.61], [6.941, 7.918, 17.364], [5.792, 7.735, 20.118], [2.636, 3.42, 17.119], [7.606, 4.525, 12.18], [2.124, 9.992, 17.235], [2.077, 7.166, 14.801], [3.117, 0.761, 17.99], [9.128, 5.809, 16.102], [10.366, 2.926, 13.841], [6.523, 1.162, 17.436], [6.247, 5.328, 14.077], [5.772, 3.947, 17.609], [0.05, 4.99, 16.715], [8.449, 8.664, 14.572], [5.165, 10.376, 15.465], [3.032, 9.463, 15.771], [8.938, 1.663, 14.134], [5.137, 3.112, 15.293], [5.322, 9.558, 13.358], [5.153, 8.109, 16.317], [9.962, 7.561, 15.278], [9.317, 1.035, 18.73], [4.2, 4.05, 16.56], [9.167, 2.424, 19.854], [7.14, 1.781, 14.444]]}, "structure_after_r2SCAN": {"cell_angstrom": [10.5, 10.5, 29.0], "elements": "O Si O Si O O Si Si O Si O Si O O O O Si O O O O Si Si O O O Si O O O O O Si O O O O Si O O O O Si O O Si Si Si O O O Si O O Si O O O O O O Si Si O O O O O Si Si Si Si O Hf O O Hf O O O Hf Hf O O O Hf O Hf O Hf O O Hf O O O O Hf O O O O O Hf Hf O O Hf Hf O O Hf Hf O Hf O O Hf O O O O O O O O Hf O Hf O Hf O O O O O O Hf O O O Hf Hf Hf O O Ti O O Ti O O Pr O O Ti Pr O Ti O O O O O Ti Ti O", "tags": "00111000011111000101011110011001010101110110101111110011011000000000001111222222211212111121222212111111212122222222212111122221112212121111211111111111111111111111111", "positions_angstrom": [[10.264, 2.8, 5.364], [2.263, 7.018, 6.909], [4.615, 5.257, 11.994], [8.497, 1.676, 10.554], [4.098, 7.432, 10.585], [3.798, 2.827, 8.154], [10.419, 5.594, 7.404], [8.931, 3.667, 5.873], [3.517, 6.931, 5.906], [5.284, 6.451, 11.066], [4.497, 0.886, 9.984], [3.512, 2.103, 9.62], [8.681, 3.268, 9.943], [6.231, 9.431, 10.708], [2.628, 7.058, 8.489], [5.298, 7.05, 7.73], [6.586, 6.3, 8.322], [9.665, 10.566, 14.397], [7.691, 7.498, 8.387], [8.722, 5.938, 10.156], [1.378, 5.684, 6.726], [0.583, 4.302, 12.991], [6.442, 8.94, 12.264], [9.76, 1.241, 9.54], [0.686, 10.199, 11.028], [4.754, 1.205, 6.212], [3.985, 2.627, 6.549], [7.135, 1.21, 9.881], [10.389, 4.463, 11.513], [5.816, 10.239, 8.183], [1.142, 0.468, 5.995], [6.186, 7.269, 12.13], [9.658, 3.0, 8.435], [0.911, 10.728, 16.481], [2.437, 2.69, 6.001], [2.992, 5.973, 17.731], [10.167, 6.987, 8.181], [0.302, 8.649, 11.273], [3.74, 3.135, 10.817], [8.006, 8.957, 12.702], [7.506, 3.908, 5.087], [1.479, 7.725, 10.718], [5.909, 0.16, 9.733], [3.308, 9.922, 7.305], [2.208, 4.188, 12.759], [5.055, 7.336, 6.142], [0.786, 0.497, 9.625], [9.03, 7.257, 9.303], [6.085, 5.826, 9.805], [8.781, 1.501, 12.056], [9.487, 8.414, 10.32], [3.235, 4.454, 11.558], [1.452, 8.335, 6.401], [1.031, 9.946, 8.401], [2.663, 6.914, 10.056], [1.998, 1.544, 9.746], [5.306, 8.948, 5.919], [2.515, 5.358, 10.428], [0.279, 5.738, 13.735], [5.923, 6.235, 5.277], [10.247, 4.506, 8.587], [1.723, 9.815, 6.98], [6.281, 4.722, 5.848], [6.855, 5.044, 7.338], [4.933, 3.802, 5.92], [8.547, 2.899, 7.256], [9.44, 5.187, 6.183], [0.447, 2.175, 7.85], [0.943, 2.064, 6.28], [4.836, 10.209, 6.877], [0.837, 7.265, 14.052], [8.842, 4.626, 11.082], [2.639, 8.437, 17.708], [9.663, 6.332, 19.451], [1.121, 6.602, 23.6], [1.115, 9.044, 23.661], [9.87, 2.656, 23.238], [2.866, 6.652, 21.641], [4.616, 6.601, 23.598], [2.867, 1.404, 21.657], [2.866, 7.898, 23.23], [3.621, 7.508, 16.121], [0.196, 8.24, 12.836], [9.867, 9.376, 21.848], [0.594, 7.873, 19.379], [6.369, 2.656, 23.239], [4.732, 0.168, 20.09], [6.459, 0.926, 19.289], [7.872, 7.203, 14.979], [2.592, 7.145, 19.422], [6.364, 6.656, 21.64], [5.056, 2.62, 19.411], [1.12, 5.239, 22.123], [2.867, 4.122, 21.842], [8.118, 9.044, 23.663], [1.118, 3.801, 23.658], [9.158, 2.22, 15.9], [9.867, 7.9, 23.231], [8.126, 10.576, 20.12], [4.264, 8.033, 19.896], [8.156, 4.649, 15.411], [6.404, 6.686, 18.386], [7.731, 2.695, 19.512], [7.239, 2.906, 16.112], [4.617, 10.491, 22.139], [1.125, 10.48, 20.051], [9.87, 6.652, 21.644], [1.558, 4.352, 18.024], [8.119, 10.492, 22.141], [6.369, 4.127, 21.844], [8.119, 1.359, 23.616], [2.868, 2.654, 23.239], [1.117, 10.491, 22.14], [9.871, 4.122, 21.84], [8.121, 5.238, 22.12], [1.121, 1.357, 23.616], [4.616, 9.042, 23.659], [9.888, 9.568, 19.526], [4.619, 1.356, 23.615], [4.515, 5.818, 15.347], [4.68, 5.285, 20.066], [8.917, 6.533, 17.477], [1.768, 2.777, 19.195], [6.369, 9.38, 21.852], [8.121, 3.801, 23.654], [6.368, 1.408, 21.657], [6.367, 7.898, 23.23], [9.182, 9.195, 17.651], [9.506, 0.359, 16.589], [8.454, 7.93, 19.789], [4.617, 5.238, 22.122], [2.866, 9.377, 21.848], [8.022, 5.264, 20.078], [9.868, 1.403, 21.658], [1.243, 5.502, 19.819], [8.116, 6.604, 23.594], [7.778, 9.632, 15.66], [3.314, 1.617, 19.559], [9.985, 4.039, 18.726], [6.488, 9.383, 18.469], [4.617, 3.799, 23.655], [6.253, 4.405, 19.387], [7.379, 8.052, 17.202], [6.174, 7.913, 19.902], [2.94, 3.503, 16.751], [7.734, 4.548, 12.182], [2.495, 10.124, 16.988], [2.351, 7.308, 14.462], [3.61, 0.81, 17.713], [9.478, 5.892, 15.887], [10.452, 3.05, 13.71], [6.749, 1.315, 17.241], [6.49, 5.479, 13.998], [6.064, 4.15, 17.395], [0.42, 5.084, 16.462], [8.753, 8.759, 14.361], [5.525, 10.49, 15.442], [3.367, 9.559, 15.522], [9.079, 1.743, 13.973], [5.468, 3.399, 15.084], [5.512, 9.659, 13.294], [5.51, 8.202, 16.176], [10.288, 7.72, 15.21], [9.766, 1.169, 18.469], [4.466, 4.285, 16.354], [9.55, 2.54, 19.611], [7.291, 1.789, 14.355]]}, "notes_on_the_results": {"known_limit": "Where our DFT code holds a lanthanide's 4f shell in the core, it uses pslibrary's PAW files with an added f projector. That projector was set by agreement with VASP, so a repeat in VASP isn't wholly independent. "}, "run_times": ["melt and quench of 2 cells with the learned potential PET-MAD, 64 runs (167 atoms): 2,218 to 6,392 s each on 4 vCPUs (AMD EPYC, Intel Xeon).", "r²SCAN relaxation in our DFT code, 128 runs (167 atoms): 130 to 1,013 s each on 16 vCPUs (AMD EPYC, Intel Xeon).", "HSE06 single point in our DFT code, 4 runs (167 atoms): 500 to 757 s each on 16 vCPUs (AMD EPYC)."]}